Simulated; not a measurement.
{"formula": "BaAuN", "space_group": "C2/m", "property": "band gap", "method": {"name": "HSE06, without phonons or spin–orbit coupling", "program": "dft", "known_error": "In our tests HSE06 left no gap in two magnets that are measured to have one of about 1 eV or more."}, "notes": ["The calculation keeps the crystal's symmetry, so it could miss a gap that needs orbitals or charges to order, or atoms to pair."], "caution": "The crystal's structure or ground state is in some doubt; see the notes after the results.", "values": {"band_gap_eV": 0.0, "sizes_of_the_largest_moments_within_atomic_spheres_μB": {"N": 0.24}}, "structure": {"cell": {"a": 8.166, "b": 4.513, "c": 8.093, "beta": 106.77}, "sites": [["Ba", "4i", 0.0811, 0, 0.2909], ["Au", "4i", 0.3273, 0, 0.9677], ["N", "4i", 0.422, 0, 0.4672]], "relaxed_in": "r²SCAN+rVV10", "starting_structure": "a calculated one from the Alexandria database"}, "ground_state": {"method": "r²SCAN+rVV10", "program": "dft", "energy_above_hull_meV_per_atom": 77, "band_gap_eV": 0.0, "band_gap_with_spin_orbit_eV": 0.0, "magnetic_order": "antiferromagnetic"}, "notes_on_the_results": {"notes": ["The bands touch, cross or nearly do, so any gap is under 0.05 eV.", "The band edges aren't followed once the gap has closed, so how far the bands overlap or have crossed is unknown.", "The remaining notes are on the crystal's structure and ground state.", "The crystal's relaxation began in space group P-1 with 6 atoms in the primitive cell, and ended within 0.03 Å of the higher symmetry of space group C2/m.", "Only some starts reach its moments, and DFT often gives such a metal moments that the real one lacks, so this one's may not be real.", "The ground state's bands, in r²SCAN+rVV10, touch or overlap only slightly, and that functional can close a real gap."]}, "run_times": {"this_property": ["HSE06 single point with band energies (12 atoms, 54 k-points, bands at 10 k-points, spin-polarised): 45 s on 16 vCPUs (AMD EPYC)."]}}